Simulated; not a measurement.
{"formula": "Ba5Ga5Pb", "space_group": "P-6m2", "property": "orbital make-up of the electronic states", "method": {"name": "r²SCAN, with Löwdin's projections of the states", "program": "our DFT code", "known_error": "In our tests on 61 crystals, our DFT code and VASP agreed within 0.05 eV on a centre and 1 point on a share nine times in ten, but another choice of orbitals often changes a share by 10 to 60% of itself, and typically moves a centre by 0.1 eV, or by 0.3 for an early metal's d and 0.7 for a metal's p."}, "notes": ["Our DFT code projects the states on free atoms' orbitals, made orthogonal by Löwdin's method, and our own script averages over energy, so counts and shares are approximate.", "A shell's centre is the mean energy of the middle 80% of its filled states, over all its element's atoms, and its marks are the means around their 10% and 90% points. Its count includes its share of the bonds, so a formally empty shell has one too.", "Energies are from the Fermi level, and states are counted down to −17 eV. A shell may have gaps between its marks, so its centre is a mean and needn't be a level. Weight in a distant band can pull a mark far out, and the centre too.", "Densities of states are of both spins, and are converged to about 5%, except beside narrow peaks and in dips. Those at the Fermi level are averaged over about 0.1 eV, so beside a steep edge they take in its tail.", "The rest of the states lies in shells that aren't named, such as most elements' outer s, or in no orbital, as between the atoms. Most metals' empty p shells aren't projected on, so their neighbours' counts and shares take in part of that weight.", "The empty d shell of Ba is projected on for the shares, and not for the counts.", "The d shell of Ba is wide enough to take in part of the neighbours' states, so its weight at the Fermi level can be too high.", "These states are calculated without spin–orbit coupling, which would split Ba 5p and Pb 6p."], "structure": {"cell": {"a": 6.01, "c": 11.031}, "sites": [["Ba", "1a", 0, 0, 0], ["Ba", "2h", "1/3", "2/3", 0.3318], ["Ba", "2i", "2/3", "1/3", 0.2058], ["Ga", "2g", 0, 0, 0.329], ["Ga", "3k", 0.8191, 0.1809, 0.5], ["Pb", "1c", "1/3", "2/3", 0]], "relaxed_in": "r²SCAN", "starting_structure": "a calculated one from the Materials Project"}, "values": {"filled_shells": {"Ba 5p": {"electrons_per_atom": 6.0, "centre_eV": -14.16, "lower_mark_eV": -14.8, "upper_mark_eV": -13.7}, "Ga 4s": {"electrons_per_atom": 1.3, "centre_eV": -5.84, "lower_mark_eV": -8.8, "upper_mark_eV": -2.8}, "Ga 4p": {"electrons_per_atom": 2.5, "centre_eV": -2.36, "lower_mark_eV": -8.1, "upper_mark_eV": -0.4}, "Pb 6s": {"electrons_per_atom": 1.8, "centre_eV": -7.75, "lower_mark_eV": -7.9, "upper_mark_eV": -7.7}, "Pb 6p": {"electrons_per_atom": 4.3, "centre_eV": -0.93, "lower_mark_eV": -2.0, "upper_mark_eV": -0.4}}, "states_at_the_fermi_level_per_eV_per_atom": 0.35, "mean_states_per_eV_per_atom_in_ranges_from_the_fermi_level": {"−1.5 to 0 eV": 0.74, "−0.3 to 0 eV": 0.5, "0 to 0.3 eV": 0.22, "0 to 1.5 eV": 0.52}, "shares_at_the_fermi_level_percent": {"Ga 4p": 46, "Ba 5d": 38, "Pb 6p": 8, "Ga 4s": 3, "the rest": 5}, "states_at_the_fermi_level_per_eV_per_atom_of_its_element": {"Ba 5d": 0.29, "Ga 4s": 0.02, "Ga 4p": 0.35, "Pb 6s": 0.003, "Pb 6p": 0.32}}, "ground_state": {"method": "r²SCAN", "program": "our DFT code", "energy_above_hull_meV_per_atom": 9, "magnetic_order": "none"}, "notes_on_the_results": {"notes": ["Within 1.5 eV of the Fermi level the density of states, per eV and atom and averaged over about 0.1 eV, is highest (1.13) at −1.10 eV. It stays above half of that from −1.58 to −0.28 eV, which reaches beyond those 1.5 eV. Within 1.5 eV of the Fermi level it is lowest (0.19) at +0.35 eV."]}, "run_times": {"this_property": ["Our DFT code, r²SCAN single point with density of states, 2 runs (11 atoms, 196 k-points, 1,014-point k-mesh for the density of states): 35 to 41 s each on 16 vCPUs (AMD EPYC).", "Of these, the runs added for the analysis of the shells (methods run: r²SCAN) used 9.3 vCPU-minutes.", "Of these, the runs added for the analysis of the Fermi level (methods run: r²SCAN) used 11 vCPU-minutes.", "A calculation may also rest on runs that weren't added for it."]}}